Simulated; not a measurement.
{"formula": "Sr2CaWO6", "space_group": "P2_1/c", "property": "orbital make-up of the electronic states", "method": {"name": "r²SCAN, with Löwdin's projections of the states", "program": "our DFT code", "known_error": "In our tests on 61 crystals, our DFT code and VASP agreed within 0.05 eV on a centre and 1 point on a share nine times in ten, but another choice of orbitals often changes a share by 10 to 60% of itself, and typically moves a centre by 0.1 eV, or by 0.3 for an early metal's d and 0.7 for a metal's p."}, "notes": ["Our DFT code projects the states on free atoms' orbitals, made orthogonal by Löwdin's method, and our own script averages over energy, so counts and shares are approximate.", "A shell's centre is the mean energy of the middle 80% of its filled states, over all its element's atoms, and its marks are the means around their 10% and 90% points. Its count includes its share of the bonds, so a formally empty shell has one too.", "What a shell has below the lowest energy that is counted, as in the 2s bands of N, O and F, is left out, so its count can be short.", "Energies are from the valence-band top, and states are counted down to −12 eV. A shell may have gaps between its marks, so its centre is a mean and needn't be a level. Weight in a distant band can pull a mark far out, and the centre too.", "The shares of the highest filled and the lowest empty state are means over any states that are degenerate with them. Those within 0.3 eV can differ, since a flatter band nearby can outweigh that state.", "The rest of the states lies in shells that aren't named, such as most elements' outer s, or in no orbital, as between the atoms. Most metals' empty p shells aren't projected on, so their neighbours' counts and shares take in part of that weight.", "The empty d shells of Sr and Ca are projected on for the shares, and not for the counts.", "The d shells of Sr and Ca are wide enough to take in part of the neighbours' states, so their weight in the filled states can be too high.", "These states are calculated without spin–orbit coupling, which would split W 5d.", "The remaining notes are on the crystal's structure and ground state.", "In a wide-gap oxide of Ti, V, Nb, Ta, Mo or W, the gap in r²SCAN is typically 0 to 15% below the measured edge of absorption, by our tests."], "structure": {"cell": {"a": 5.759, "b": 5.876, "c": 10.026, "beta": 125.21}, "sites": [["Sr", "4e", 0.2391, 0.0429, 0.7484], ["Ca", "2a", 0, 0, 0], ["W", "2d", 0.5, 0, 0.5], ["O", "4e", 0.1915, 0.187, 0.4603], ["O", "4e", 0.2695, 0.7322, 0.4524], ["O", "4e", 0.3555, 0.0275, 0.2732]], "relaxed_in": "r²SCAN", "starting_structure": "a measured one from the Crystallography Open Database"}, "values": {"filled_shells": {"W 5d": {"electrons_per_atom": 3.0, "centre_eV": -3.76, "lower_mark_eV": -4.1, "upper_mark_eV": -3.4}, "O 2p": {"electrons_per_atom": 5.1, "centre_eV": -1.67, "lower_mark_eV": -3.9, "upper_mark_eV": -0.2}}, "shares_within_0.3_eV_of_the_valence_band_top_percent": {"O 2p": 95, "Sr 4d": 2, "Ca 3d": 1, "the rest": 2}, "shares_within_0.3_eV_of_the_conduction_band_bottom_percent": {"W 5d": 62, "O 2p": 19, "Ca 3d": 9, "Sr 4d": 6, "the rest": 4}, "shares_of_the_highest_filled_state_percent": {"O 2p": 97, "Sr 4d": 1, "the rest": 2}, "shares_of_the_lowest_empty_state_percent": {"W 5d": 63, "O 2p": 15, "Ca 3d": 12, "Sr 4d": 7, "the rest": 4}}, "ground_state": {"method": "r²SCAN", "program": "our DFT code", "energy_above_hull_meV_per_atom": 0, "magnetic_order": "none"}, "run_times": {"this_property": ["Our DFT code, r²SCAN single point with density of states, 2 runs (20 atoms, 75 k-points, 700-point k-mesh for the density of states): 23 to 58 s each on 16 vCPUs.", "Of these, the runs added for the analysis of the shells used 6.1 vCPU-minutes.", "Of these, the runs added for the analysis of the band edges used 15 vCPU-minutes."]}}